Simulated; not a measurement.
{"formula": "La4Sb2PS", "space_group": "P2/m", "property": "relaxed structure and formation energy", "method": {"name": "r²SCAN+rVV10", "program": "dft"}, "notes": ["A learned potential took the relaxation's first steps, and DFT finished it. No distortion of lower symmetry was looked for, except any that an order of spins or orbitals brings, so the crystal may be unstable against one.", "The values with spin–orbit coupling rest on a further run, with no atom moved. All the others leave it out.", "The hull is built from a list of measured and predicted phases of these elements, in the same method. Most of those were relaxed by a learned potential and then loosely by DFT, which in a few left the potential's cell as it was.", "The states at the Fermi level are averaged over about 0.1 eV.", "A label such as La1 counts that element's sites, in the structure's order.", "Our list of phases has no other structure of this formula, so none was compared."], "structure": {"cell": {"a": 7.634, "b": 4.413, "c": 7.663, "beta": 109.33}, "sites": [["La", "2m", 0.241, 0, 0.7304], ["La", "2n", 0.2529, 0.5, 0.2679], ["Sb", "1a", 0, 0, 0], ["Sb", "1e", 0.5, 0.5, 0], ["P", "1f", 0, 0.5, 0.5], ["S", "1g", 0.5, 0, 0.5]], "relaxed_in": "r²SCAN+rVV10", "before_relaxation": {"source": "a calculated one from the Alexandria database", "space_group": "P2/m", "cell": {"a": 7.643, "b": 4.417, "c": 7.686, "beta": 109.32}, "sites": [["La", "2m", 0.2405, 0, 0.7295], ["La", "2n", 0.2532, 0.5, 0.269], ["Sb", "1a", 0, 0, 0], ["Sb", "1e", 0.5, 0.5, 0], ["P", "1f", 0, 0.5, 0.5], ["S", "1g", 0.5, 0, 0.5]]}}, "values": {"formation_energy_eV_per_atom": -1.815, "energy_above_hull_meV_per_atom": 44, "cohesive_energy_eV_per_atom": 5.46, "band_gap_eV": 0.0, "states_at_fermi_level_per_eV_per_atom": 0.3, "unenhanced_sommerfeld_coefficient_mJ_per_K2_per_mol_of_atoms": 0.71, "density_g_per_cm3": 5.88, "volume_Å3_per_atom": 30.45, "magnetic_order": "none", "formation_energy_with_spin_orbit_eV_per_atom": -1.818, "band_gap_with_spin_orbit_eV": 0.0, "states_at_fermi_level_with_spin_orbit_per_eV_per_atom": 0.3, "dimensions_of_bonding": 3, "is_polar": false, "nearest_neighbours_Å": {"La–P": 3.03, "La–S": 3.06, "La–Sb": 3.19}, "neighbours": {"La1": "2 P at 3.04 Å, 1 S at 3.06 Å and 3 Sb (1 at 3.19 and 2 at 3.22 Å)", "La2": "1 P at 3.03 Å, 2 S at 3.06 Å and 3 Sb (2 at 3.19 and 1 at 3.21 Å)", "Sb1": "6 La at 3.19 Å [octahedron, angles 87 to 93°]", "Sb2": "6 La (2 at 3.21 and 4 at 3.22 Å) [octahedron, angles 87 to 93°]", "P": "6 La (2 at 3.03 and 4 at 3.04 Å) [PLa₆ octahedron, angles 87 to 93°]", "S": "6 La at 3.06 Å [SLa₆ octahedron, angles 87 to 93°]"}, "lowest_mixture_of_other_formulas": [{"formula": "LaSb", "space_group": "Fm-3m", "share_of_atoms": 0.5, "formation_energy_eV_per_atom": -1.52, "structure_is_from": "the Materials Project"}, {"formula": "La2PS", "space_group": "R-3m", "share_of_atoms": 0.5, "formation_energy_eV_per_atom": -2.199, "structure_is_by_analogy": true}], "energy_above_that_mixture_meV_per_atom": 44}, "notes_on_the_results": {"notes": ["Through its 2 P and 1 S, La1 shares edges with 3 La, and corners with 9 La (La–P/S–La 92 to 180°). Through its 1 P and 2 S, La2 shares edges with 3 La, and corners with 9 La (La–P/S–La 92 to 180°). That count leaves out Sb.", "The formation energy is relative to double hcp La, rhombohedral Sb, black P (measured enthalpies usually start from red P or else from white P, which lies higher) and orthorhombic S₈.", "No lower state came from starting with parallel spins."], "on_the_method": {"known_error": "On compounds with a large volume per atom in our tests, it missed measured formation enthalpies by 0.06 eV per atom and volumes by 1.7% on average. Its competing phases and elements may have used any of our builds. Put on one zero, their energies agreed within 0.13 meV per atom in nine of ten, but about one magnetic run in fifty ended in another state."}}, "run_times": {"relaxation_and_ground_state": ["The learned potential PET-MAD, first guess at the structure, which DFT may not use (8 atoms): 15 s on 4 vCPUs (Intel Xeon).", "r²SCAN+rVV10 single point, 2 runs (8 atoms): 14 s (36 k-points, spin-polarised) and 14 s (128 k-points, light settings) on 4 vCPUs (AMD EPYC).", "r²SCAN+rVV10 single point, 3 runs (8 atoms): from 8 s (128 k-points, spin-polarised, light settings) to 13 s (384 k-points) on 16 vCPUs (AMD EPYC), summing to 30 s.", "r²SCAN+rVV10 relaxation (8 atoms, 144 k-points, 4 steps): 11 s on 16 vCPUs (AMD EPYC).", "r²SCAN+rVV10 single point with band energies (8 atoms, 200 k-points, bands at 265 k-points): 16 s on 16 vCPUs (AMD EPYC).", "r²SCAN+rVV10 single point with density of states (8 atoms, 80 k-points, 640-point k-mesh for the density of states): 12 s on 16 vCPUs (AMD EPYC).", "r²SCAN+rVV10+SOC single point with density of states (8 atoms, 80 k-points, 640-point k-mesh for the density of states): 38 s on 16 vCPUs (AMD EPYC).", "Together these used 31 vCPU-minutes."]}}